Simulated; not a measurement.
{"material": "amorphous Al₀.₈Ti₀.₂O₁.₆ on monolayer MoSe₂", "family": "amorphous insulators on monolayer channels", "design": {"channel": "MoSe2", "host": "Al", "guest": "Ti", "share": 0.2, "nitrogen": 0}, "what": "one periodic stack of amorphous Al₀.₈Ti₀.₂O₁.₆ and monolayer MoSe₂, with two interfaces", "formula": "Al44Mo12Ti11H8O92Se24", "method": "A stack is periodic, with one perfect trigonal prismatic sheet of 12 formula units between the two faces of a film of the insulator. The film was melted and quenched alone by the learned potential PET-MAD, with every mass set to 25 u, and four hydrogens on each face, which extra anions balance (two H₂O in an oxide). Restraints kept it within 21 Å, the anions apart, and each hydrogen on an anion near its face. That potential, with D3's dispersion, laid the sheet on the film and set the stack's height. Then r²SCAN+rVV10 relaxed its atoms for up to about eight steps at Γ, and r²SCAN at one other k-point lined up the sheet and the film's middle by the potentials at their atoms. The insulator's edges are medians over 6 cells of the glass alone, which PET-MAD quenched and r²SCAN relaxed. They are from PBE0 with 1/ε∞ of exact exchange, in one snapshot of PET-MAD's zero-point and 300 K vibrations. The sheet is cut from the 2H crystal, as r²SCAN+rVV10 relaxes that. Its edges are the free sheet's in HSE06, each moved as spin–orbit coupling moves r²SCAN's. The code is our DFT code, but for the crystal, the spin–orbit shifts and the glass's ε∞, which are VASP's.", "check_against_measurements": {"summary": "This method failed its check, against 20 barriers for holes by photoemission on MoS₂ and WS₂ of one or more layers. A change of insulator was 1.31 eV off (root mean square), where 0.5 was allowed and predicting no change gives 1.28. The values were 1.0 eV off, and the worst, one each of TiO₂ and ZnO, 2.5 eV. Three changes of channel on silica were 0.95 eV off, against 0.57. Six conduction edges by internal photoemission were from 0.4 eV too low to 1.4 eV too high. These figures are from before hydrogen was tethered to the anions in the melt. The channel's gap, which the barrier for electrons subtracts, is unchecked, as are the density, the permittivity and the bonds.", "properties": {}}, "caveats": ["The barriers rest on the dipoles of the film's faces, which the potential and the assumed amount of hydrogen set, and the standard errors leave that out. The potential feels no long-range field, and nothing keeps a film unpolarised. So a stack's barriers are for the film's middle, between faces whose own can differ by 2 eV. An insulator that is grown on a sheet may meet it quite differently, and its screening of the sheet's gap isn't included.", "A stack has a gap if r²SCAN gives it over 0.3 eV at its one k-point. The others are averaged in, and the mean is unsound if they are the majority.", "By our own rule, a cell is partly crystallised if its cations' strongest Bragg peak is over half a perfect crystal's. Glassy ones have 0.15 to 0.4 of it, and some lie between.", "The hybrid's gaps of these glasses can miss those of real films by about 2 eV either way. Silica's is 9.9 eV against a measured 8.9 (Afanas'ev and Stesmans, 2000).", "The quick quench leaves defects in some films, such as molecules of water, or silicon with under four anions."], "this_stack": {"electron_barrier_ev": 1.492, "hole_barrier_ev": 3.03, "r2scan_gap_at_one_k_point_ev": 2.0}, "mean_of_all_stacks": {"electron_barrier_ev": 1.258, "hole_barrier_ev": 3.256, "percent_with_a_gap": 100.0}, "partly_crystallised": false, "strongest_bragg_peak_of_the_cations": 0.226, "closest_pair_across_without_hydrogen": {"atoms": "Se–O", "angstrom": 3.03}, "hydrogens_on_no_anion": 0, "oxygens_with_two_or_more_hydrogens": 0, "quench_ps": 14.4, "structure_from_learned_potential": {"lattice_angstrom": [[11.46, 0.0, 0.0], [-5.73, 9.924, 0.0], [0.0, 0.0, 25.741]], "sites_fractional": [["Mo", 0.1434, 0.6203, 0.0671], ["Se", 0.8091, 0.2884, 0.0027], ["Se", 0.8099, 0.2853, 0.1321], ["Mo", 0.311, 0.9553, 0.0668], ["Se", 0.9736, 0.6171, 0.0051], ["Se", 0.9784, 0.6214, 0.1318], ["Mo", 0.1433, 0.121, 0.0671], ["Se", 0.8106, 0.7866, 0.0031], ["Se", 0.8101, 0.7883, 0.1318], ["Mo", 0.3112, 0.454, 0.0664], ["Se", 0.9765, 0.1195, 0.0023], ["Se", 0.9763, 0.1209, 0.1312], ["Mo", 0.4775, 0.7881, 0.067], ["Se", 0.1433, 0.454, 0.0023], ["Se", 0.1423, 0.4503, 0.1292], ["Mo", 0.4771, 0.2871, 0.0673], ["Se", 0.1426, 0.9537, 0.0031], ["Se", 0.1445, 0.9549, 0.1312], ["Mo", 0.6437, 0.6211, 0.0677], ["Se", 0.3105, 0.2868, 0.0024], ["Se", 0.3101, 0.2878, 0.1313], ["Mo", 0.8102, 0.954, 0.067], ["Se", 0.4784, 0.6219, 0.0026], ["Se", 0.4758, 0.6211, 0.1314], ["Mo", 0.6439, 0.1211, 0.0671], ["Se", 0.3093, 0.7872, 0.0029], ["Se", 0.3113, 0.7892, 0.131], ["Mo", 0.8088, 0.4522, 0.0688], ["Se", 0.4775, 0.1213, 0.0024], ["Se", 0.4775, 0.1209, 0.1315], ["Mo", 0.9766, 0.7871, 0.0676], ["Se", 0.6447, 0.4546, 0.0037], ["Se", 0.6414, 0.4536, 0.1321], ["Mo", 0.9748, 0.2855, 0.0662], ["Se", 0.6438, 0.9544, 0.0026], ["Se", 0.6436, 0.9547, 0.1313], ["O", 0.1351, 0.7552, 0.809], ["O", 0.3107, 0.8342, 0.415], ["Al", 0.3674, 0.859, 0.5712], ["Al", 0.6636, 0.3572, 0.3751], ["O", 0.3359, 0.6935, 0.7853], ["O", 0.2904, 0.271, 0.3121], ["Al", 0.2264, 0.6091, 0.5272], ["Al", 0.3151, 0.3273, 0.7374], ["Al", 0.1973, 0.83, 0.8708], ["Al", 0.5418, 0.0366, 0.712], ["Al", 0.5726, 0.616, 0.6992], ["O", 0.9613, 0.8289, 0.6185], ["O", 0.101, 0.6359, 0.4961], ["Al", 0.8576, 0.3899, 0.643], ["O", 0.6439, 0.8321, 0.3001], ["O", 0.6291, 0.3893, 0.7503], ["O", 0.5396, 0.1925, 0.8438], ["O", 0.2058, 0.4633, 0.332], ["O", 0.5829, 0.9774, 0.8573], ["O", 0.1069, 0.0171, 0.7841], ["O", 0.4224, 0.6079, 0.8546], ["Al", 0.9361, 0.5055, 0.4719], ["O", 0.6769, 0.0942, 0.7605], ["Ti", 0.7712, 0.8723, 0.4338], ["O", 0.7082, 0.6478, 0.6533], ["O", 0.8434, 0.4971, 0.2348], ["O", 0.8229, 0.572, 0.4584], ["Al", 0.2747, 0.4978, 0.6284], ["Ti", 0.8759, 0.4648, 0.3005], ["Al", 0.9331, 0.2128, 0.332], ["O", 0.4193, 0.1282, 0.2657], ["O", 0.0645, 0.7487, 0.9122], ["Al", 0.8187, 0.8342, 0.644], ["O", 0.4877, 0.142, 0.6939], ["O", 0.7826, 0.9352, 0.6057], ["O", 0.4206, 0.3371, 0.676], ["O", 0.8802, 0.3574, 0.5002], ["Al", 0.4599, 0.3207, 0.4632], ["O", 0.5406, 0.0094, 0.4615], ["O", 0.6941, 0.3834, 0.6424], ["O", 0.413, 0.0199, 0.5484], ["O", 0.0254, 0.2233, 0.5136], ["Al", 0.35, 0.5481, 0.7901], ["O", 0.7048, 0.1165, 0.5502], ["O", 0.3697, 0.7707, 0.5139], ["O", 0.21, 0.8181, 0.5972], ["O", 0.914, 0.0926, 0.2821], ["Al", 0.1417, 0.4291, 0.3962], ["O", 0.7998, 0.0591, 0.4496], ["O", 0.4416, 0.5079, 0.7456], ["Al", 0.1505, 0.7052, 0.4303], ["Al", 0.4509, 0.02, 0.8526], ["O", 0.0475, 0.781, 0.4195], ["Ti", 0.2017, 0.6078, 0.2967], ["Al", 0.53, 0.3098, 0.8074], ["O", 0.9915, 0.0023, 0.4406], ["O", 0.6387, 0.0675, 0.2565], ["Ti", 0.1254, 0.9105, 0.5903], ["O", 0.9143, 0.3055, 0.6053], ["Al", 0.7405, 0.5522, 0.7797], ["O", 0.2124, 0.5992, 0.2272], ["O", 0.9422, 0.3531, 0.3042], ["O", 0.7283, 0.7632, 0.4871], ["O", 0.2982, 0.2471, 0.5015], ["O", 0.6332, 0.8009, 0.6969], ["Ti", 0.9903, 0.5882, 0.7955], ["O", 0.1014, 0.5852, 0.7307], ["O", 0.5097, 0.876, 0.606], ["O", 0.4868, 0.5676, 0.3417], ["O", 0.2096, 0.3851, 0.7777], ["Al", 0.3207, 0.0996, 0.5199], ["O", 0.931, 0.5699, 0.6357], ["Ti", 0.5141, 0.735, 0.3457], ["O", 0.0542, 0.6207, 0.309], ["Al", 0.1094, 0.9472, 0.4505], ["Al", 0.8845, 0.2479, 0.5428], ["Al", 0.2025, 0.3113, 0.5313], ["O", 0.3654, 0.7371, 0.3187], ["O", 0.5941, 0.4729, 0.8368], ["Ti", 0.2678, 0.8004, 0.7483], ["Al", 0.5609, 0.3107, 0.6884], ["Al", 0.0216, 0.6588, 0.6907], ["O", 0.0169, 0.2542, 0.3945], ["O", 0.2803, 0.0081, 0.8642], ["O", 0.8108, 0.5246, 0.3602], ["O", 0.6791, 0.3101, 0.311], ["O", 0.733, 0.5542, 0.5554], ["Al", 0.388, 0.5239, 0.4567], ["Al", 0.7683, 0.5558, 0.6185], ["O", 0.5123, 0.2331, 0.5036], ["O", 0.8886, 0.9079, 0.7071], ["O", 0.26, 0.4779, 0.5058], ["Al", 0.4465, 0.8256, 0.4494], ["Al", 0.4594, 0.7856, 0.839], ["O", 0.4275, 0.8608, 0.7037], ["O", 0.3515, 0.8324, 0.8741], ["Al", 0.697, 0.9972, 0.8091], ["O", 0.2337, 0.5975, 0.5928], ["O", 0.8815, 0.3511, 0.7069], ["Al", 0.7011, 0.598, 0.4976], ["Al", 0.5678, 0.117, 0.5156], ["O", 0.2802, 0.3959, 0.4127], ["O", 0.1759, 0.183, 0.7005], ["Ti", 0.0099, 0.0576, 0.7424], ["Al", 0.9749, 0.1455, 0.4504], ["Al", 0.8086, 0.1771, 0.7139], ["O", 0.0647, 0.5274, 0.4131], ["O", 0.3661, 0.9745, 0.7795], ["Al", 0.8726, 0.6706, 0.3991], ["O", 0.3848, 0.6562, 0.4273], ["O", 0.8436, 0.9895, 0.7909], ["Al", 0.725, 0.0021, 0.2869], ["O", 0.2476, 0.0991, 0.5982], ["O", 0.1607, 0.8187, 0.7023], ["Al", 0.5635, 0.1379, 0.2933], ["Ti", 0.6727, 0.0956, 0.4071], ["O", 0.7237, 0.2671, 0.4143], ["O", 0.6878, 0.0811, 0.6659], ["O", 0.5126, 0.3307, 0.3997], ["Al", 0.2694, 0.2273, 0.6405], ["O", 0.9643, 0.1991, 0.7344], ["Ti", 0.0718, 0.3978, 0.7357], ["O", 0.2477, 0.3423, 0.5981], ["Al", 0.2714, 0.0622, 0.8001], ["O", 0.6964, 0.6657, 0.7561], ["O", 0.1709, 0.4247, 0.6817], ["Al", 0.3371, 0.4156, 0.3454], ["O", 0.8037, 0.7729, 0.3882], ["O", 0.6025, 0.8205, 0.7985], ["O", 0.6007, 0.8557, 0.4077], ["O", 0.8964, 0.6133, 0.7397], ["O", 0.4371, 0.6101, 0.6536], ["O", 0.2395, 0.0003, 0.3475], ["O", 0.2915, 0.0503, 0.4469], ["O", 0.5233, 0.499, 0.477], ["O", 0.766, 0.0924, 0.3481], ["O", 0.009, 0.4334, 0.8098], ["O", 0.5155, 0.0639, 0.3608], ["O", 0.8488, 0.5591, 0.8329], ["O", 0.1357, 0.9485, 0.5194], ["O", 0.3613, 0.2383, 0.7844], ["Al", 0.7354, 0.8328, 0.7553], ["O", 0.1059, 0.034, 0.2536], ["Ti", 0.2681, 0.11, 0.2933], ["Al", 0.3546, 0.0008, 0.3917], ["Al", 0.685, 0.0085, 0.6043], ["Al", 0.4916, 0.7823, 0.663], ["H", 0.7569, 0.4405, 0.2188], ["H", 0.0641, 0.9393, 0.2458], ["H", 0.9809, 0.0697, 0.268], ["H", 0.1313, 0.574, 0.2077], ["H", 0.9762, 0.693, 0.8977], ["H", 0.6421, 0.4806, 0.8685], ["H", 0.9701, 0.3753, 0.8392], ["H", 0.4933, 0.5881, 0.8627]]}, "structure_after_r2scan": {"lattice_angstrom": [[11.46, 0.0, 0.0], [-5.73, 9.924, 0.0], [0.0, 0.0, 25.741]], "sites_fractional": [["Mo", 0.1461, 0.5484, 0.0584], ["Se", 0.8119, 0.2155, 0.9938], ["Se", 0.811, 0.2131, 0.1234], ["Mo", 0.3129, 0.8823, 0.0582], ["Se", 0.977, 0.5458, 0.9949], ["Se", 0.98, 0.5481, 0.1231], ["Mo", 0.1457, 0.0497, 0.059], ["Se", 0.8129, 0.7145, 0.9935], ["Se", 0.8117, 0.7151, 0.1231], ["Mo", 0.3129, 0.3818, 0.0582], ["Se", 0.9791, 0.0485, 0.9939], ["Se", 0.9774, 0.048, 0.1231], ["Mo", 0.4788, 0.7152, 0.0577], ["Se", 0.1453, 0.3812, 0.9938], ["Se", 0.1455, 0.3807, 0.1226], ["Mo", 0.4778, 0.2143, 0.0585], ["Se", 0.1447, 0.8827, 0.9951], ["Se", 0.1459, 0.882, 0.1233], ["Mo", 0.646, 0.5487, 0.0583], ["Se", 0.3117, 0.2148, 0.9938], ["Se", 0.3125, 0.216, 0.1235], ["Mo", 0.812, 0.8812, 0.0581], ["Se", 0.4796, 0.5483, 0.9934], ["Se", 0.4794, 0.5493, 0.1226], ["Mo", 0.6454, 0.0479, 0.0579], ["Se", 0.3112, 0.7145, 0.9934], ["Se", 0.3138, 0.7167, 0.1224], ["Mo", 0.8117, 0.3805, 0.0592], ["Se", 0.4787, 0.0487, 0.9934], ["Se", 0.4795, 0.0481, 0.1229], ["Mo", 0.9783, 0.7142, 0.0588], ["Se", 0.6456, 0.3812, 0.9941], ["Se", 0.6443, 0.3812, 0.1231], ["Mo", 0.9777, 0.2144, 0.0583], ["Se", 0.6457, 0.8815, 0.9931], ["Se", 0.6451, 0.8811, 0.1226], ["O", 0.1386, 0.7938, 0.804], ["O", 0.3127, 0.8526, 0.4157], ["Al", 0.3681, 0.8792, 0.5731], ["Al", 0.6649, 0.3757, 0.3766], ["O", 0.3363, 0.7095, 0.7876], ["O", 0.289, 0.2836, 0.3158], ["Al", 0.2265, 0.6286, 0.5297], ["Al", 0.3129, 0.3447, 0.7397], ["Al", 0.1971, 0.8413, 0.8687], ["Al", 0.5289, 0.054, 0.7219], ["Al", 0.572, 0.6361, 0.7027], ["O", 0.9588, 0.8498, 0.6192], ["O", 0.1029, 0.656, 0.4974], ["Al", 0.8553, 0.4091, 0.6467], ["O", 0.641, 0.847, 0.3028], ["O", 0.6265, 0.4074, 0.7533], ["O", 0.5323, 0.2103, 0.8481], ["O", 0.2035, 0.4741, 0.3347], ["O", 0.5851, 0.9969, 0.862], ["O", 0.1083, 0.0346, 0.7847], ["O", 0.4211, 0.626, 0.8576], ["Al", 0.9379, 0.5254, 0.474], ["O", 0.6755, 0.1151, 0.7659], ["Ti", 0.7688, 0.8896, 0.4346], ["O", 0.7077, 0.6681, 0.6562], ["O", 0.847, 0.5101, 0.2348], ["O", 0.8245, 0.5922, 0.4604], ["Al", 0.2752, 0.5183, 0.6318], ["Ti", 0.8768, 0.4804, 0.3018], ["Al", 0.9347, 0.2276, 0.3344], ["O", 0.4209, 0.1463, 0.2672], ["O", 0.0613, 0.6851, 0.8903], ["Al", 0.8176, 0.8553, 0.6465], ["O", 0.4857, 0.1618, 0.696], ["O", 0.7831, 0.9601, 0.6097], ["O", 0.4185, 0.3556, 0.6781], ["O", 0.8805, 0.3768, 0.5022], ["Al", 0.4603, 0.3406, 0.465], ["O", 0.5424, 0.0279, 0.4638], ["O", 0.6923, 0.4035, 0.6451], ["O", 0.4123, 0.0389, 0.5493], ["O", 0.025, 0.2423, 0.5165], ["Al", 0.348, 0.5632, 0.7936], ["O", 0.7046, 0.1384, 0.5534], ["O", 0.3708, 0.7894, 0.5157], ["O", 0.209, 0.8375, 0.5973], ["O", 0.9153, 0.1067, 0.2848], ["Al", 0.1404, 0.4445, 0.3988], ["O", 0.799, 0.0762, 0.452], ["O", 0.4404, 0.5253, 0.7485], ["Al", 0.1522, 0.7231, 0.4311], ["Al", 0.4521, 0.0376, 0.8563], ["O", 0.0482, 0.7986, 0.4208], ["Ti", 0.1949, 0.6094, 0.2949], ["Al", 0.5261, 0.3276, 0.8103], ["O", 0.9904, 0.0193, 0.4428], ["O", 0.641, 0.0842, 0.2594], ["Ti", 0.1242, 0.9299, 0.5917], ["O", 0.9146, 0.3284, 0.6081], ["Al", 0.7373, 0.5694, 0.7836], ["O", 0.1895, 0.5666, 0.2266], ["O", 0.9419, 0.3675, 0.3067], ["O", 0.7267, 0.7822, 0.4885], ["O", 0.2982, 0.2661, 0.5034], ["O", 0.6344, 0.8213, 0.7002], ["Ti", 0.9945, 0.6143, 0.808], ["O", 0.103, 0.6074, 0.7362], ["O", 0.51, 0.8964, 0.6081], ["O", 0.4856, 0.583, 0.3438], ["O", 0.2075, 0.4004, 0.7808], ["Al", 0.3196, 0.1173, 0.5209], ["O", 0.9285, 0.5895, 0.6412], ["Ti", 0.5082, 0.7484, 0.3468], ["O", 0.0557, 0.6331, 0.3102], ["Al", 0.1087, 0.9647, 0.4517], ["Al", 0.8846, 0.2688, 0.5459], ["Al", 0.2032, 0.3312, 0.5338], ["O", 0.3594, 0.7431, 0.3163], ["O", 0.5899, 0.4899, 0.8398], ["Ti", 0.2637, 0.8116, 0.7483], ["Al", 0.559, 0.3301, 0.6909], ["Al", 0.0172, 0.6749, 0.697], ["O", 0.0166, 0.2699, 0.3973], ["O", 0.2752, 0.0185, 0.8651], ["O", 0.8123, 0.5425, 0.3618], ["O", 0.6802, 0.3276, 0.3128], ["O", 0.7339, 0.5767, 0.558], ["Al", 0.3885, 0.5437, 0.4588], ["Al", 0.7679, 0.5766, 0.6213], ["O", 0.5124, 0.2519, 0.5048], ["O", 0.8895, 0.9267, 0.7099], ["O", 0.2599, 0.4975, 0.5078], ["Al", 0.4471, 0.8442, 0.4512], ["Al", 0.4602, 0.8029, 0.8412], ["O", 0.4271, 0.8794, 0.7062], ["O", 0.3516, 0.8491, 0.8749], ["Al", 0.6988, 0.0179, 0.8137], ["O", 0.2341, 0.6168, 0.5952], ["O", 0.8801, 0.3707, 0.7105], ["Al", 0.7017, 0.6177, 0.4995], ["Al", 0.5684, 0.1369, 0.5175], ["O", 0.281, 0.4138, 0.4155], ["O", 0.1736, 0.2035, 0.7023], ["Ti", 0.0093, 0.077, 0.7453], ["Al", 0.974, 0.162, 0.4535], ["Al", 0.8041, 0.1957, 0.718], ["O", 0.0642, 0.544, 0.4151], ["O", 0.3784, 0.9977, 0.78], ["Al", 0.8736, 0.6889, 0.4004], ["O", 0.3853, 0.6749, 0.4282], ["O", 0.845, 0.0101, 0.7939], ["Al", 0.726, 0.0172, 0.2893], ["O", 0.2462, 0.1183, 0.5998], ["O", 0.1612, 0.8343, 0.7016], ["Al", 0.565, 0.1553, 0.2948], ["Ti", 0.6723, 0.1125, 0.4089], ["O", 0.7243, 0.2844, 0.4156], ["O", 0.6838, 0.0999, 0.6707], ["O", 0.5155, 0.3522, 0.4017], ["Al", 0.2679, 0.2461, 0.6427], ["O", 0.9618, 0.2189, 0.7374], ["Ti", 0.0704, 0.417, 0.7396], ["O", 0.2469, 0.3627, 0.6007], ["Al", 0.273, 0.0762, 0.8006], ["O", 0.6969, 0.6851, 0.759], ["O", 0.1722, 0.448, 0.6855], ["Al", 0.3366, 0.4298, 0.3482], ["O", 0.8044, 0.7913, 0.3898], ["O", 0.6042, 0.8417, 0.8016], ["O", 0.599, 0.875, 0.4087], ["O", 0.8988, 0.6298, 0.7481], ["O", 0.4376, 0.6315, 0.6569], ["O", 0.238, 0.0151, 0.3475], ["O", 0.2905, 0.0673, 0.4474], ["O", 0.5235, 0.5186, 0.4793], ["O", 0.7678, 0.1071, 0.3507], ["O", 0.0167, 0.4578, 0.8135], ["O", 0.5155, 0.0816, 0.3623], ["O", 0.8409, 0.5778, 0.8377], ["O", 0.136, 0.9676, 0.5205], ["O", 0.359, 0.2539, 0.7858], ["Al", 0.7363, 0.8529, 0.7585], ["O", 0.1099, 0.0536, 0.2517], ["Ti", 0.2678, 0.1254, 0.2934], ["Al", 0.3528, 0.0177, 0.392], ["Al", 0.6842, 0.0324, 0.6087], ["Al", 0.4945, 0.8051, 0.6656], ["H", 0.7577, 0.4521, 0.221], ["H", 0.0819, 0.9787, 0.2283], ["H", 0.9826, 0.0861, 0.2693], ["H", 0.1049, 0.5301, 0.2082], ["H", 0.9723, 0.6717, 0.8972], ["H", 0.6349, 0.4947, 0.8721], ["H", 0.9986, 0.4003, 0.8431], ["H", 0.4866, 0.6028, 0.87]]}, "definitions": "The barrier for holes is the channel's valence edge less the insulator's, and that for electrons is the insulator's conduction edge less the channel's. By our own rule, the glass's valence edge passes over one filled level for every 20 anions, which in oxides usually puts it 0.2 to 0.7 eV under the highest, and with nitrogen can put it further. Its conduction edge passes over up to as many empty levels that are spread over fewer than ten atoms.", "run_times": ["r²SCAN and HSE06 on the channel in our DFT code, 2 runs (3 to 12 atoms): 10 to 58 s each on 16 vCPUs (AMD EPYC).", "melt, quench and vibrations of the glass with PET-MAD, 6 runs (117 atoms): 1,139 to 1,204 s each on 4 vCPUs (Intel Xeon).", "r²SCAN relaxation of the glass in our DFT code, 6 runs (117 atoms): 172 to 680 s each on 16 vCPUs (AMD EPYC, Intel Xeon).", "levels of the glass in our DFT code, once with HSE06 and twice with dielectric-dependent PBE0, 6 runs (117 atoms): 210 to 465 s each on 16 vCPUs (AMD EPYC).", "melt and quench of the film with PET-MAD, 16 runs (155 atoms): 1,010 to 2,825 s each on 4 vCPUs (AMD EPYC, Intel Xeon).", "relaxation of the sheet on the film with PET-MAD and D3, 16 runs (191 atoms): 685 to 983 s each on 4 vCPUs (AMD EPYC).", "r²SCAN+rVV10 relaxation of the stack in our DFT code, 16 runs (191 atoms): 87 to 249 s each on 16 vCPUs (AMD EPYC, Intel Xeon)."]}